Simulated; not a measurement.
{"formula": "BaCa2Si3O9", "space_group": "P-1", "property": "lattice thermal conductivity", "of": {"temperature_K": 600}, "method": {"name": "the phonons' Boltzmann equation with three-phonon, four-phonon and isotope scattering, and wave-like tunnelling between branches, on forces from r²SCAN", "program": "The DFT code, phono3py 4.13 and FourPhonon 1.3, with our own scripts for the force constants", "known_error": "In our test of r²SCAN near 300 K on 7 crystals with such strongly damped phonons, it was typically a factor of 1.4 from the measured value, and mostly too low."}, "notes": ["The conductivity is a mean over directions, for the perfect lattice as it is at 0 K, whether or not that survives to this temperature.", "The force constants were fitted to the forces in 142 randomly displaced supercells, with Born charges found by perturbation theory with r²SCAN.", "The strongest bonds set the cubic forces' share, which says little of a loosely held atom.", "The carriers' medians are weighted by the heat that each mode carries, and that of the free path needn't be the product of the other two. These medians follow whichever modes still carry the heat, so more scattering can raise them.", "Branches are counted from the lowest at each wavevector.", "The phonons' mesh has 245 wavevectors, and a listed mode's share of the heat is that of all its equivalent wavevectors together. The modes nearest Γ also stand for the longer waves that the mesh misses, so their shares, and those of the lowest frequencies, depend on the mesh. The four-phonon rates are sampled at random, so the lifetime and share of a mode that is scattered mostly that way can be far off.", "Tunnelling between branches is in the conductivity, and is left out of the shares of the heat and of the medians.", "An element's sites are numbered in the order in which the structure lists them.", "Wavevectors q are in the reciprocal axes of the conventional cell.", "The remaining notes are on the crystal's structure and ground state.", "The gap in r²SCAN is typically 20 to 30% too narrow, by our tests."], "caution": "Some of these results are doubtful; see the notes after them.", "values": {"conductivity_W_per_m_K": 1.5, "conductivity_by_axis_W_per_m_K": {"a": 1.7, "b": 1.4, "c": 1.4}, "principal_conductivities_W_per_m_K": [1.4, 1.5, 1.7], "isotopically_pure_conductivity_W_per_m_K": 1.5, "conductivity_in_100_nm_grains_W_per_m_K": 1.4, "conductivity_by_axis_within_one_100_nm_grain_W_per_m_K": {"a": 1.5, "b": 1.3, "c": 1.3}, "frequency_below_which_heat_is_carried_in_100_nm_grains_cm-1": {"50%": 60, "90%": 322}, "percent_of_heat_by_the_lowest_three_branches_in_100_nm_grains": 54, "lattice_thermal_diffusivity_mm2_per_s": 0.55, "isochoric_heat_capacity_MJ_per_m3_K": 2.76, "heat_carriers": {"median_free_path_nm": 11, "median_speed_km_per_s": 2.9, "median_lifetime_ps": 3.2, "percent_of_heat_capacity_that_carries_half_the_heat": 0.4}, "frequency_below_which_heat_is_carried_cm-1": {"50%": 52, "90%": 261}, "percent_of_heat_by_frequency_cm-1": {"0 to 100": 71, "100 to 200": 16, "200 to 300": 4, "300 to 400": 2, "400 to 500": 1, "500 to 600": 1, "over 600": 5}, "percent_of_heat_by_branch": {"1": 22, "2": 26, "3": 13, "4": 3, "5": 3, "6": 2, "7 to 90": 30}, "modes_that_carry_the_most_heat": [{"branch": 2, "at": "q = (0, 1/7, 0)", "equivalent_wavevectors": 2, "frequency_cm-1": 26, "speed_km_per_s": 3.5, "lifetime_ps": 22, "percent_of_heat": 4.3}, {"branch": 3, "at": "q = (1/7, 0, 0)", "equivalent_wavevectors": 2, "frequency_cm-1": 49, "speed_km_per_s": 5.8, "lifetime_ps": 6.8, "percent_of_heat": 3.8}, {"branch": 2, "at": "q = (0, 0, 1/5)", "equivalent_wavevectors": 2, "frequency_cm-1": 24, "speed_km_per_s": 3.2, "lifetime_ps": 21, "percent_of_heat": 3.5}, {"branch": 2, "at": "q = (1/7, 0, 0)", "equivalent_wavevectors": 2, "frequency_cm-1": 29, "speed_km_per_s": 3.8, "lifetime_ps": 13, "percent_of_heat": 3.1}, {"branch": 1, "at": "q = (0, 1/7, 0)", "equivalent_wavevectors": 2, "frequency_cm-1": 22, "speed_km_per_s": 3.1, "lifetime_ps": 19, "percent_of_heat": 2.9}, {"branch": 1, "at": "q = (1/7, 0, 0)", "equivalent_wavevectors": 2, "frequency_cm-1": 24, "speed_km_per_s": 3.2, "lifetime_ps": 16, "percent_of_heat": 2.5}, {"branch": 1, "at": "q = (1/7, 0, 1/5)", "equivalent_wavevectors": 2, "frequency_cm-1": 31, "speed_km_per_s": 3.2, "lifetime_ps": 14, "percent_of_heat": 2.5}, {"branch": 1, "at": "q = (0, 0, 1/5)", "equivalent_wavevectors": 2, "frequency_cm-1": 22, "speed_km_per_s": 2.9, "lifetime_ps": 18, "percent_of_heat": 2.3}], "heat_capacity_weighted_anharmonic_linewidth_percent_of_frequency": 4.3, "cubic_forces_at_classical_thermal_displacements_percent_of_harmonic": 20, "four_phonon_percent_of_heat_carrying_phonons_scattering": 16, "tunnelling_percent_of_conductivity": 38}, "structure": {"cell": {"a": 6.693, "b": 6.759, "c": 9.622, "alpha": 88.28, "beta": 69.79, "gamma": 77.73}, "sites": [["Ba", "2i", 0.1691, 0.4515, 0.1514], ["Ca", "2i", 0.2261, 0.9379, 0.8277], ["Ca", "2i", 0.2749, 0.2208, 0.4891], ["Si", "2i", 0.2306, 0.7351, 0.4809], ["Si", "2i", 0.2917, 0.9413, 0.1951], ["Si", "2i", 0.3766, 0.4036, 0.7764], ["O", "2i", 0.0385, 0.6407, 0.5866], ["O", "2i", 0.138, 0.8618, 0.3548], ["O", "2i", 0.1534, 0.0087, 0.0892], ["O", "2i", 0.2275, 0.601, 0.8755], ["O", "2i", 0.2337, 0.2669, 0.7366], ["O", "2i", 0.337, 0.8729, 0.5557], ["O", "2i", 0.4001, 0.1134, 0.2328], ["O", "2i", 0.4252, 0.5454, 0.3722], ["O", "2i", 0.4826, 0.7298, 0.1242]], "relaxed_in": "r²SCAN", "starting_structure": "a measured one from the Crystallography Open Database"}, "ground_state": {"method": "r²SCAN", "program": "dft", "energy_above_hull_meV_per_atom": 0, "magnetic_order": "none"}, "notes_on_the_results": {"notes": ["The direction of the lowest principal value lies 40° from c.", "The conductivity would be 14% higher without four-phonon scattering, and unchanged in the relaxation-time approximation.", "Our own correction for the longest sound waves, which phono3py's mesh samples poorly, gives 11% of the conductivity.", "The grains' walls are taken to scatter every phonon. The conductivity in grains includes 0.58 W/(m K) of tunnelling, which was calculated again with the walls' scattering added to the modes' widths. The values by axis within one grain include tunnelling.", "Tunnelling isn't calculated again for the mean values without four-phonon scattering and with one isotope of each element, but is held at 0.57 W/(m K).", "By the fitted force constants, the lowest optical mode at Γ is 57 cm⁻¹, moving the atoms mostly along b, with 88% of its kinetic energy on Ba; and the lowest mode of the waves that double the cell, at q = (0, 0, 1/2), is 42 cm⁻¹, moving the atoms mostly along b, with 48% of its kinetic energy on Ba, 23% on O, 15% on Ca (11% on Ca2) and 14% on Si. A mode can be low because its atoms are heavy, so these shares needn't show which atom is held most loosely.", "At 600 K its phonons are strongly damped. Heat then also shifts their frequencies, which is left out, and can change the value by a third or more.", "A separate calculation of its harmonic spectrum, by frozen waves, found no imaginary mode at its own wavevectors."]}, "run_times": {"this_property": ["Drawing of randomly displaced supercells: 6 s on 4 vCPUs (AMD EPYC).", "r²SCAN single point, 142 runs: from 7 s (150 atoms, 1 k-point) to 43 s (150 atoms, 4 k-points) on 16 vCPUs (AMD EPYC), summing to 46 min.", "r²SCAN single point, 4 runs (90 atoms, 2 k-points): 11 to 12 s each on 4 vCPUs (AMD EPYC), summing to 47 s.", "r²SCAN DFPT permittivity and Born charges with their ground state (30 atoms, 24 k-points, further k-points of its own for the field's response): 29 s on 16 vCPUs (AMD EPYC).", "phono3py and FourPhonon, phonon Boltzmann transport with three-phonon scattering and randomly sampled four-phonon processes, after a fit of force constants to given forces (30 atoms, 245 three-phonon q-points): 31 min on 32 vCPUs (AMD EPYC).", "Together these used 29 vCPU-hours."]}}